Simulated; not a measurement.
{"formula": "Sc3ZnN", "space_group": "Pm-3m", "property": "vacancy", "of": {"defect": "Sc vacancy", "charge": 0}, "method": {"name": "r²SCAN supercell, relaxed in a fixed cell", "program": "dft", "known_error": "In 25 pure metals the vacancy's energy was 0.3 eV from the measured one on average and up to 1.1 eV off; no alloy or metallic compound was checked, and of magnetic compounds only two oxides, whose O vacancies were 0.3 and 0.9 eV too high."}, "notes": ["It is in a supercell of 50 atoms that repeats every 9.8 Å.", "In the compound the chemical potential of Sc is at most its element's, and wherever it is lower, the vacancy costs less by as much."], "caution": "The crystal's structure or ground state is in some doubt; see the notes after the results.", "values": {"formation_energy_with_its_atom_put_in_its_element_eV": 2.88, "the_same_with_no_atom_moved_eV": 3.7, "element_as": "hcp Sc (space group P6_3/mmc, ferromagnetic in r²SCAN, unlike the real metal; the moments lower that metal by about 40 meV per Sc atom)", "change_of_net_moment_muB": 0.0}, "structure": {"cell": {"a": 4.387}, "sites": [["Sc", "3c", 0, 0.5, 0.5], ["Zn", "1a", 0, 0, 0], ["N", "1b", 0.5, 0.5, 0.5]], "relaxed_in": "r²SCAN", "starting_structure": "a calculated one, made by putting other elements into a structure from the Materials Project or the Crystallography Open Database and relaxing it with the learned potential PET-OMat"}, "ground_state": {"method": "r²SCAN", "program": "dft", "energy_above_hull_meV_per_atom": 11, "magnetic_order": "none"}, "notes_on_the_results": {"notes": ["Relaxing moves the nearest atoms: 2 N by 0.08 Å outwards.", "A learned potential (PET-OMat) gave DFT its first guess, and found no other low minimum by pushing the atoms around this vacancy.", "The remaining notes are on the crystal's structure and ground state.", "The crystal lies 11 meV per atom above another structure of this formula, one from OQMD in space group R-3c."]}, "run_times": {"this_property": ["The learned potential PET-OMat, relaxations of a supercell with a vacancy (49 atoms, 1 defect position): 30 s on 16 vCPUs (AMD EPYC).", "r²SCAN relaxation in a fixed cell, 2 runs (3×3×3 k-mesh, 5 steps): 39 s (49 atoms) and 45 s (50 atoms) on 16 vCPUs (AMD EPYC).", "r²SCAN single point, 4 runs (49 atoms): from 28 s (3×3×3 k-mesh) to 2.4 min (180 k-points) on 16 vCPUs (AMD EPYC), summing to 4.7 min.", "r²SCAN single point, 2 runs (5 atoms): 5 s (270 k-points) and 29 s (1,800 k-points) on 4 vCPUs (Intel Xeon 6975P-C).", "Together these used 1.8 vCPU-hours.", "Its runs, timed or not, include those on the perfect crystal, but not any shared ones behind its element's energy."]}}